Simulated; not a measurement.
{"formula": "GaN", "space_group": "P6_3mc", "property": "point defect", "of": {"defect": "Br on N's site"}, "method": {"name": "HSE06 supercell at one k-point, with the atoms relaxed from where r²SCAN left them after a search in PBEsol, and corrected for its size, with r²SCAN's changes of energy in a larger supercell of 140 atoms", "program": "VASP 6.6.1, with our DFT code for the band gap and the permittivities, and pydefect 0.10.1 for the correction", "known_error": "This sort of defect wasn't checked systematically, but donors' levels deeper than 0.1 eV were 0.3 eV from measured ones on average, and anion vacancies' 0.5 eV; those tests had no larger supercell and no relaxation in the hybrid. This method failed a later check on impurities of many sorts, though it would have passed without the cases in Ge. It missed 11 of 52 measured levels, and we allowed at most a fifth. With each missed one put at a band edge, it was off by 17% of the gap on average, and a guess of mid-gap by 24%. That leaves out 54 more, which it hadn't settled or hadn't been run for. Of the 33 in hosts other than Ge it missed 2, and was off by 9%, against that guess's 24%."}, "notes": ["Charges from +2 to 0 were calculated, in a supercell of 72 atoms whose images lie 9.5 Å apart. There, at one mean-value k-point, away from Γ, VASP relaxed ten defect structures with PBEsol, and then, with r²SCAN, the best at each charge that the defect held. A relaxation stops, often at its first step in the second functional, once it is predicted to gain under 4 meV more in the first or 8 meV in the second, and that gain is counted. One that runs out of steps may have up to 50 meV left. The size correction (after Kumagai and Oba) uses a static permittivity of 9.6 to 10.6 by axis.", "Only the nearest neighbours are listed, so longer bonds may be left out.", "The remaining notes are on the crystal's structure and ground state.", "The gap in r²SCAN is typically 20 to 30% too narrow, by our tests."], "caution": "Some of these results are doubtful; see the notes after them.", "structure": {"cell": {"a": 3.183, "c": 5.183}, "sites": [["Ga", "2b", "1/3", "2/3", 0], ["N", "2b", "1/3", "2/3", 0.3768]], "relaxed_in": "r²SCAN", "starting_structure": "a calculated one from the Materials Project"}, "values": {"host_band_gap_eV": 3.2, "stable_charges": [2, 1, 0], "further_charges_may_be_stable": true, "transition_levels": [{"charges": "+2/+1", "above_valence_band_eV": 3.09, "below_conduction_band_eV": 0.11, "kind": "shallow donor"}, {"charges": "+1/0", "above_valence_band_eV": 3.17, "below_conduction_band_eV": 0.03, "kind": "shallow donor"}]}, "ground_state": {"method": "r²SCAN", "program": "our DFT code", "energy_above_hull_meV_per_atom": 0, "magnetic_order": "none"}, "notes_on_the_results": {"notes": ["VASP then relaxed the perfect cell and two of the defect's structures in HSE06, on the same lattice. The perfect cell's atoms hardly moved. The valence-band top is the perfect cell's highest level, moved by r²SCAN's step from its k-point to the true top, and the gap of 3.2 eV is HSE06's by our DFT code.", "With r²SCAN, VASP also relaxed the states that are stable or nearly so in a larger supercell, of 140 atoms whose images lie 12.2 Å apart, and corrected them likewise. That changed their energies by −0.31 eV at +2. HSE06 wasn't run in that cell, and its energies at those charges are given the same changes.", "As the Fermi level rises through the gap, the defect's charge goes from +2 to +1, then 0. (+2/+1) is shallow: no deeper state of its electron was found, and a hydrogen-like model with a calculated band mass of 0.19 free-electron masses binds it by roughly 0.11 eV. (+1/0) is shallow: no deeper state of its electron was found, and a hydrogen-like model with a calculated band mass of 0.19 free-electron masses binds it by roughly 0.027 eV. No negative state was found to be stable in the gap.", "Counting from the valence-band top, the study from r²SCAN's energies, in the same gap, has (+2/+1) shallow, about 0.11 eV from the conduction-band bottom by a hydrogen-like model; (+1/0) shallow, about 0.027 eV from the conduction-band bottom by a hydrogen-like model.", "At a charge of +2, it has 4 Ga at 2.39 to 2.46 Å, where N had 4 Ga at 1.95 Å.", "In HSE06 some of the charge is in a band at a charge of +1, so that state is left out.", "The defect's own relaxation in HSE06 gained 0.00 eV at +2.", "No run was made at a negative charge, since the search stops where PBEsol shows no level of the defect's own for more electrons, so such a state isn't ruled out.", "These further numbers aren't settled. A state at a charge of +1 isn't counted, since some of the charge is in a band. If it is counted, then by HSE06's own states, at +2 and +1, (+2/+1) lies 0.65 eV inside the conduction band. The energy of so spread an electron depends on the cell. At its one k-point, the perfect crystal's lowest empty level lies 1.11 eV above the conduction-band bottom, and the electron gains up to 0.16 eV by exchange with itself.", "A shallow level's depth isn't the hybrid's own, since the model takes its mass and permittivity from the study in r²SCAN. HSE06 often makes so wide a gap too narrow, by a few tenths of an eV or, in the widest, by over 2 eV, so levels may lie further from one edge or both than is given, and one just inside the true gap may be missed.", "The functionals r²SCAN, HSE06 and DD-RSH-CAM agree that this defect can turn positive (a donor level), and that it is stable at a charge of +2, +1 and 0. A level counts here however deep it is, and needn't dope the crystal. Further charges may be stable in each. Of the levels that can be compared, (+2/+1) differs most: r²SCAN, HSE06 and DD-RSH-CAM make it shallow by the same hydrogen-like model, and differ by under 1% of the gap. These results aren't independent: each hybrid starts from r²SCAN's structures and spins and tries no other charge, and r²SCAN takes HSE06's band edges."]}, "run_times": {"this_property": ["Our DFT code, r²SCAN single point (4 atoms, 245 k-points): 5 s on 4 vCPUs (AMD EPYC).", "Our DFT code, HSE06 single point (4 atoms, 245 k-points): 9 s on 16 vCPUs (AMD EPYC).", "Our DFT code, r²SCAN single point with band energies (4 atoms, 486 k-points, bands at 4 k-points): 3 s on 4 vCPUs (AMD EPYC).", "Our DFT code, r²SCAN DFPT Γ-point phonons, permittivity and Born charges with their ground state (4 atoms, 486 k-points, further k-points of its own for the field's response): 17 s on 4 vCPUs (AMD EPYC).", "pydefect, finite-size charge corrections, 12 runs: 2 to 4 s each on 4 vCPUs, summing to 33 s.", "Its runs, timed or not, include those on the perfect crystal, and the semilocal search for the defect's structures."]}}